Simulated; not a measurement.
{"formula": "MnAuTe4", "space_group": "P2/m", "property": "orbital make-up of the electronic states", "method": {"name": "r²SCAN+rVV10, with Löwdin's projections of the states", "program": "our DFT code", "known_error": "In our tests on 61 crystals, our DFT code and VASP agreed within 0.05 eV on a centre and 1 point on a share nine times in ten, but another choice of orbitals often changes a share by 10 to 60% of itself, and typically moves a centre by 0.1 eV, or by 0.3 for an early metal's d and 0.7 for a metal's p."}, "notes": ["Our DFT code projects the states on free atoms' orbitals, made orthogonal by Löwdin's method, and our own script averages over energy, so counts and shares are approximate.", "A shell's centre is the mean energy of the middle 80% of its filled states, over all its element's atoms, and its marks are the means around their 10% and 90% points. Its count includes its share of the bonds, so a formally empty shell has one too.", "Energies are from the Fermi level, and states are counted down to −12 eV, or −17 for Te 5s and Te 5p. A shell may have gaps between its marks, so its centre is a mean and needn't be a level. Weight in a distant band can pull a mark far out, and the centre too.", "Densities of states are of both spins, and are converged to about 5%, except beside narrow peaks and in dips. Those at the Fermi level are averaged over about 0.1 eV, so beside a steep edge they take in its tail.", "The rest of the states lies in shells that aren't named, such as most elements' outer s, or in no orbital, as between the atoms. Most metals' empty p shells aren't projected on, so their neighbours' counts and shares take in part of that weight.", "These states are calculated without spin–orbit coupling, which would split Au 5d and Te 5p.", "The remaining notes are on the crystal's structure and ground state.", "r²SCAN+rVV10 can give a metal moments that are too large, or that the real one lacks, and can choose the wrong order."], "values": {"filled_shells": {"Mn 3d": {"electrons_per_atom": 5.4, "centre_eV": -3.5, "lower_mark_eV": -4.5, "upper_mark_eV": -1.7}, "Au 5d": {"electrons_per_atom": 9.5, "centre_eV": -5.07, "lower_mark_eV": -6.2, "upper_mark_eV": -3.4}, "Te 5s": {"electrons_per_atom": 1.9, "centre_eV": -11.55, "lower_mark_eV": -12.8, "upper_mark_eV": -7.2}, "Te 5p": {"electrons_per_atom": 4.3, "centre_eV": -3.11, "lower_mark_eV": -5.9, "upper_mark_eV": -0.9}}, "states_at_the_fermi_level_per_eV_per_atom": 0.3, "mean_states_per_eV_per_atom_in_ranges_from_the_fermi_level": {"−1.5 to 0 eV": 0.48, "−0.3 to 0 eV": 0.33, "0 to 0.3 eV": 0.31, "0 to 1.5 eV": 0.48}, "shares_at_the_fermi_level_percent": {"Te 5p": 77, "Mn 3d": 13, "Au 5d": 3, "Te 5s": 2, "the rest": 5}, "states_at_the_fermi_level_per_eV_per_atom_of_its_element": {"Mn 3d": 0.24, "Au 5d": 0.051, "Te 5s": 0.008, "Te 5p": 0.35}}, "structure": {"cell": {"a": 5.497, "b": 4.067, "c": 7.427, "beta": 90.36}, "sites": [["Mn", "1a", 0, 0, 0], ["Au", "1f", 0, 0.5, 0.5], ["Te", "2m", 0.2336, 0, 0.3365], ["Te", "2n", 0.3091, 0.5, 0.873]], "relaxed_in": "r²SCAN+rVV10", "starting_structure": "a calculated one, made by putting other elements into a structure from the Materials Project or the Crystallography Open Database and relaxing it with the learned potential PET-OMat"}, "ground_state": {"method": "r²SCAN+rVV10", "program": "our DFT code", "energy_above_hull_meV_per_atom": 13, "magnetic_order": "ferromagnetic"}, "notes_on_the_results": {"notes": ["Within 1.5 eV of the Fermi level the density of states, per eV and atom and averaged over about 0.1 eV, is highest (0.73) at −1.40 eV. Within 1.5 eV of the Fermi level it is lowest (0.29) at +0.10 eV."]}, "run_times": {"this_property": ["Our DFT code, r²SCAN+rVV10 single point with density of states (6 atoms, 315 k-points, 1,728-point k-mesh for the density of states, spin-polarised): 79 s on 16 vCPUs (AMD EPYC)."]}}